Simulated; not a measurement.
{"formula": "Sr3Zn3Si", "space_group": "C2/m", "property": "electric field gradients and quadrupole couplings", "method": {"name": "r²SCAN", "program": "dft", "known_error": "In our tests on 74 crystals, 83 quadrupole couplings of various elements lay typically 10% from the measured ones, and within 25% four times in five, though small ones can be far off."}, "notes": ["The gradients are for atoms at rest. Vzz is the tensor's principal value of largest size. A coupling is the size of eQVzz/h, for the isotope's tabulated quadrupole moment Q (Stone, IAEA, INDC(NDS)-0833, 2021). A site's number counts its element's sites in the structure's order."], "caution": "Some of these results are doubtful; see the notes after them.", "structure": {"cell": {"a": 11.523, "b": 4.434, "c": 15.709, "beta": 108.88}, "sites": [["Sr", "4i", 0.0328, 0, 0.3939], ["Sr", "4i", 0.1035, 0, 0.919], ["Sr", "4i", 0.2578, 0, 0.2405], ["Zn", "4i", 0.3326, 0, 0.4628], ["Zn", "4i", 0.4051, 0, 0.9213], ["Zn", "4i", 0.4413, 0, 0.7619], ["Si", "4i", 0.2618, 0, 0.6103]], "relaxed_in": "r²SCAN", "starting_structure": "a calculated one from the Alexandria database"}, "values": {"sites": {"Sr1": {"Vzz_1e21_V_per_m2": 3.49, "asymmetry": 0.1, "isotope": "87Sr", "quadrupole_coupling_size_MHz": 25.7, "highest_NQR_line_MHz": 4.29}, "Sr2": {"Vzz_1e21_V_per_m2": 2.48, "asymmetry": 0.7, "isotope": "87Sr", "quadrupole_coupling_size_MHz": 18.3, "highest_NQR_line_MHz": 2.93}, "Sr3": {"Vzz_1e21_V_per_m2": 2.73, "asymmetry": 0.07, "isotope": "87Sr", "quadrupole_coupling_size_MHz": 20.1, "highest_NQR_line_MHz": 3.36}, "Zn1": {"Vzz_1e21_V_per_m2": 2.99, "asymmetry": 0.6, "Vzz_axis": "along a", "isotope": "67Zn", "quadrupole_coupling_size_MHz": 8.82, "highest_NQR_line_MHz": 2.49}, "Zn2": {"Vzz_1e21_V_per_m2": -7.24, "asymmetry": 0.27, "Vzz_axis": "at 40° to its shortest bond (to Zn)", "isotope": "67Zn", "quadrupole_coupling_size_MHz": 21.3, "highest_NQR_line_MHz": 6.32}, "Zn3": {"Vzz_1e21_V_per_m2": -4.52, "asymmetry": 0.96, "Vzz_axis": "towards a neighbouring Si", "isotope": "67Zn", "quadrupole_coupling_size_MHz": 13.3, "highest_NQR_line_MHz": 3.55}, "Si": {"Vzz_1e21_V_per_m2": 1.13, "asymmetry": 0.42}}}, "ground_state": {"method": "r²SCAN", "program": "dft", "energy_above_hull_meV_per_atom": 58, "magnetic_order": "none"}, "notes_on_the_results": {"notes": ["At Sr1, Sr2, Sr3 and Si, a coarser mesh of k-points may change the gradient by up to a quarter, or by 0.04 × 10²¹ V/m² where it is small.", "Where the asymmetry is near 1, Vzz's sign and axis say little."]}, "run_times": {"this_property": ["r²SCAN single point with electric field gradients, 2 runs (14 atoms): 18 s (288 k-points) and 31 s (540 k-points) on 16 vCPUs (AMD EPYC)."]}}